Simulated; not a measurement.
{"formula": "Rb2ZnU2S6", "space_group": "C2/m", "property": "relaxed structure and formation energy", "method": {"name": "r²SCAN+rVV10", "program": "dft", "known_error": "On compounds of Pa to Cm in our tests, with or without rVV10, it missed over 50 measured formation enthalpies by 0.07 to 0.08 eV per atom and 147 volumes by 2.2% on average. Its competing phases and elements may have used any of our builds. Put on one zero, their energies agreed within 0.13 meV per atom in nine of ten, but about one magnetic run in fifty ended in another state."}, "notes": ["A learned potential took the relaxation's first steps, and DFT finished it. No distortion of lower symmetry was looked for, except any that an order of spins or orbitals brings, so the crystal may be unstable against one.", "The values with spin–orbit coupling rest on a further run, with no atom moved and the spins started along c. All the others leave it out. With Pa to Cm we haven't tested the coupling's effect on the formation energy against measurement, and it can differ much between functionals and between programs.", "The hull is built from a list of measured and predicted phases of these elements, in the same method. Most of those were relaxed by a learned potential and then loosely by DFT, which in a few left the potential's cell as it was.", "In our tests the cohesive energies of Th to Cm missed by up to 1 eV per atom.", "A label such as S1 counts that element's sites, in the structure's order.", "The formation energy is relative to bcc Rb, hcp Zn, α-U and orthorhombic S₈.", "Our list of phases has no other structure of this formula, so none was compared.", "A partly filled 5f shell has several states in r²SCAN, and a calculation can end in one that is up to 0.1 eV per atom above the lowest, with another gap and another ranking of the magnetic orders.", "The moments on uranium are the spins alone, without the orbital moment, which opposes the spin and is usually as large or larger. The real moments on uranium, and their order, may be quite different, or they may vanish.", "Uranium has no stable isotope, so this crystal is radioactive.", "r²SCAN+rVV10 can give a metal moments that are too large, or that the real one lacks, and can choose the wrong order."], "caution": "Some of these results are doubtful; see the notes after them.", "values": {"formation_energy_eV_per_atom": -1.509, "energy_above_hull_meV_per_atom": 99, "cohesive_energy_eV_per_atom": 4.58, "band_gap_eV": 0.0, "states_at_fermi_level_per_eV_per_atom": 0.17, "unenhanced_sommerfeld_coefficient_mJ_per_K2_per_mol_of_atoms": 0.39, "density_g_per_cm3": 4.76, "volume_Å3_per_atom": 28.67, "magnetic_order": "ferromagnetic", "kind_of_order_is_decided_in_this_method": false, "net_moment_μB_per_formula_unit": 4.0, "formation_energy_with_spin_orbit_eV_per_atom": -1.515, "band_gap_with_spin_orbit_eV": 0.0, "states_at_fermi_level_with_spin_orbit_per_eV_per_atom": 0.19, "dimensions_of_bonding": 3, "is_polar": false, "nearest_neighbours_Å": {"Zn–S": 2.37, "U–S": 2.67, "Rb–S": 3.28}, "neighbours": {"Rb": "6 S (2 at 3.28 and 4 at 3.33 Å)", "Zn": "6 S (2 at 2.37 and 4 at 2.85 Å, the nearest two 180° apart) [ZnS₆ octahedron, uneven bonds, angles 83 to 97°]", "U": "6 S (2 at 2.67, 2 at 2.70 and 2 at 2.75 Å) [US₆ octahedron, angles 84 to 100°]", "S1": "1 Zn at 2.37 Å, 2 U at 2.75 Å and 2 Rb at 3.33 Å", "S2": "2 U at 2.67 and 2.70 Å, 1 Zn at 2.85 Å and 2 Rb at 3.28 and 3.33 Å"}, "shortest_distances_of_other_pairs_Å": {"Rb–Rb": 3.8, "Zn–U": 3.89, "U–U": 3.92}, "lowest_mixture_of_other_formulas": [{"formula": "Rb2U2S5", "space_group": "Cmce", "share_of_atoms": 0.818, "formation_energy_eV_per_atom": -1.749, "structure_is_from": "Alexandria"}, {"formula": "ZnS", "space_group": "F-43m", "share_of_atoms": 0.182, "formation_energy_eV_per_atom": -0.973, "structure_is_from": "the Materials Project"}], "energy_above_that_mixture_meV_per_atom": 99}, "structure": {"cell": {"a": 6.668, "b": 12.156, "c": 8.089, "beta": 105.84}, "sites": [["Rb", "4g", 0, 0.1564, 0], ["Zn", "2c", 0, 0, 0.5], ["U", "4h", 0, 0.3346, 0.5], ["S", "4i", 0.2419, 0, 0.3329], ["S", "8j", 0.2338, 0.1758, 0.6934]], "relaxed_in": "r²SCAN+rVV10", "before_relaxation": {"source": "a calculated one from the Alexandria database", "space_group": "C2/m", "cell": {"a": 6.687, "b": 12.4, "c": 8.161, "beta": 105.15}, "sites": [["Rb", "4g", 0, 0.1553, 0], ["Zn", "2c", 0, 0, 0.5], ["U", "4h", 0, 0.334, 0.5], ["S", "4i", 0.242, 0, 0.3384], ["S", "8j", 0.2352, 0.1811, 0.692]]}}, "notes_on_the_results": {"notes": ["The states at the Fermi level are averaged over about 0.1 eV. Its bands overlap so little that this average may be what gives it most of them, so they and the Sommerfeld coefficient are only rough.", "Through its 6 S, Zn shares edges with 6 U. Through its 6 S, U shares edges with 3 Zn and 3 U. That count leaves out Rb.", "The magnetic order is undecided, since the lowest states are too close to rank with confidence.", "Any gap is under 0.05 eV, as the valence and conduction bands touch or nearly do. r²SCAN puts the filled 5f levels of uranium too high and the empty ones too low, which can close a gap, and then makes its magnetic order unreliable.", "With spin–orbit coupling it has no gap, as the valence and conduction bands, of both spins together, touch. Without it there is none, as they touch.", "Its bands, in r²SCAN+rVV10, touch or overlap only slightly, and that functional can close a real gap."]}, "run_times": {"relaxation_and_ground_state": ["The learned potential PET-OMat, first guess at the structure, which DFT may not use (11 atoms): 8 s on 4 vCPUs (AMD EPYC).", "r²SCAN+rVV10 single point (11 atoms, 30 k-points, spin-polarised): 30 s on 4 vCPUs (Intel Xeon).", "r²SCAN+rVV10 single point, 18 runs: from 12 s (11 atoms, 180 k-points, light settings) to 92 s (22 atoms, 80 k-points, spin-polarised, light settings) on 16 vCPUs, summing to 12 min.", "r²SCAN+rVV10 relaxation, 3 runs (spin-polarised): from 3.7 min (11 atoms, 80 k-points, 8 steps) to 4.3 min (22 atoms, 30 k-points, 6 steps) on 16 vCPUs (Intel Xeon), summing to 12 min.", "r²SCAN+rVV10 single point with band energies, 4 runs (11 atoms, 320 k-points, spin-polarised): from 35 s (bands at 10 k-points) to 79 s (bands at 207 k-points) on 16 vCPUs (Intel Xeon), summing to 3.5 min.", "r²SCAN+rVV10 single point with density of states (11 atoms, 80 k-points, 640-point k-mesh for the density of states, spin-polarised): 82 s on 16 vCPUs (Intel Xeon).", "r²SCAN+rVV10+SOC single point with density of states (11 atoms, 80 k-points, 640-point k-mesh for the density of states): 8.4 min on 16 vCPUs (Intel Xeon).", "r²SCAN+rVV10+SOC single point with band energies (11 atoms, 80 k-points, bands at 15 k-points): 34 s on 16 vCPUs (Intel Xeon).", "Together these used 10 vCPU-hours."]}}